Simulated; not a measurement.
{"formula": "AuCrF6", "space_group": "R-3", "property": "electronic permittivity and Born charges", "method": {"name": "HSE06 perturbation theory, with the ions held, on the structure from r²SCAN+U (U = 1 eV on Cr), in its magnetic order", "program": "dft", "known_error": "In our tests of HSE06 on 15 magnetic insulators, beside four in which it gave no value or didn't finish, the electronic permittivity was typically 6% from the measured one, and no crystal's mean error was much over 10%, except in two compounds of Eu, whose values were 20 and 51% too high, but no tested crystal had a moment on a 4d or 5d metal."}, "notes": ["The indices and the reflectance, at normal incidence, hold well below the gap and above the vibrations, and the polarisability is by Clausius and Mossotti's relation. A single permittivity is a mean over directions, and the single index and the reflectance follow from the mean electronic permittivity. The principal indices are listed lowest first, and the birefringence is their spread.", "Tensors have x along a and y in the plane of a and b, and a Born tensor is that of the atom at its site's listed position, with a row for each direction of the field.", "The structure's stability wasn't tested in HSE06.", "The values leave out spin–orbit coupling.", "The remaining notes are on the crystal's structure and ground state.", "r²SCAN+U can choose the wrong magnetic order, or give one to a crystal that really has none."], "caution": "Some of these results are doubtful; see the notes after them.", "values": {"electronic_permittivity": 4.18, "refractive_index": 2.04, "principal_refractive_indices": [2.008, 2.008, 2.113], "birefringence": 0.105, "reflectance_below_the_gap": 0.118, "electronic_polarisability_Å3_per_formula_unit": 12.3, "electronic_permittivity_tensor": [[4.03, 0, 0], [0, 4.03, 0], [0, 0, 4.46]], "born_charges_e": [{"site": "Cr", "mean": 3.33, "tensor": [[3.1, 1.39, 0], [-1.39, 3.1, 0], [0, 0, 3.79]]}, {"site": "Au", "mean": 3.56, "tensor": [[3.46, -0.21, 0], [0.21, 3.46, 0], [0, 0, 3.74]]}, {"site": "F", "mean": -1.15, "tensor": [[-1.28, -0.73, 0.85], [-0.34, -0.91, 0.43], [0.7, 0.67, -1.25]]}]}, "structure": {"cell": {"a": 4.986, "c": 13.943}, "sites": [["Cr", "3a", 0, 0, 0], ["Au", "3b", 0, 0, 0.5], ["F", "18f", 0.0271, 0.3546, 0.745]], "relaxed_in": "r²SCAN+U (U = 1 eV on Cr)", "starting_structure": "a guess, made by putting other elements into a structure that a learned potential had relaxed, and scaling its cell"}, "ground_state": {"method": "r²SCAN+U", "program": "dft", "energy_above_hull_meV_per_atom": 80, "magnetic_order": "ferrimagnetic"}, "notes_on_the_results": {"notes": ["Where the gap without exact exchange is narrow or closed, as it is here, HSE06's electronic permittivity can be far off.", "The remaining notes are on the crystal's structure and ground state.", "The crystal has moments on Au, which has no U, and in our tests on such compounds the gap in r²SCAN+U was typically a third of HSE06's."]}, "run_times": {"this_property": ["HSE06 single point (8 atoms, 98 k-points, spin-polarised): 27 s on 16 vCPUs (Intel Xeon).", "HSE06 DFPT permittivity and Born charges with their ground state (8 atoms, 98 k-points, further k-points of its own for the field's response, spin-polarised): 4.8 min on 16 vCPUs (Intel Xeon).", "Together these used 85 vCPU-minutes."]}}